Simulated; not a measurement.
{"formula": "CeIn2", "space_group": "Imma", "property": "magnetic moments under pressure", "method": {"name": "r²SCAN, from cells of slightly less and more volume with the shape and atoms relaxed, at 0 K", "program": "dft", "known_error": "In our tests of r²SCAN on three strongly magnetic metals, the net moment's fall with pressure was within 12% of the measured one in two of them, but three times too small in YFe₂, and in 29 crystals whose d ln m/d ln V was 1 or more, another meta-GGA found no magnetic order in half, and typically differed by a factor of two in the rest."}, "notes": ["The remaining notes are on the crystal's structure and ground state.", "r²SCAN leaves the 4f electron of trivalent Ce at the Fermi level, which can make an insulator a metal. A partly filled 4f shell has several states in r²SCAN, and a calculation can end in one that is up to 0.1 eV per atom above the lowest.", "r²SCAN can give a metal moments that are too large, or that the real one lacks, and can choose the wrong order."], "caution": "Some of these results are doubtful; see the notes after them.", "values": {"log_moment_slope_with_log_volume": 0.37, "hydrostatic_bulk_modulus_GPa": 56.2}, "structure": {"cell": {"a": 4.76, "b": 7.655, "c": 9.144}, "sites": [["Ce", "4e", 0, 0.25, 0.0596], ["In", "8h", 0, 0.0514, 0.6591]], "relaxed_in": "r²SCAN", "starting_structure": "a calculated one from the Open Quantum Materials Database"}, "ground_state": {"method": "r²SCAN", "program": "dft", "energy_above_hull_meV_per_atom": 0, "magnetic_order": "ferromagnetic", "kind_of_order_is_decided_in_this_method": false}, "notes_on_the_results": {"notes": ["With 2% less and more volume (steps of 0.02 in ln V), and the shape and atoms relaxed, in the same magnetic order, the pressure changes by +1.17 and −1.07 GPa, which is a bulk modulus of 56.2 GPa. Each 1% of volume changes a by 0.21%, b by 0.37% and c by 0.42%.", "The integral of the spin density's size, which is 0.54 μB per atom, changes by −0.73% when squeezed and by +0.74% when stretched, so d ln m/d ln V is 0.37. The net moment changes by −0.008 and +0.009 μB per formula unit.", "Its elastic constants didn't settle whether the structure is mechanically stable, and these results are for it with its symmetry kept.", "The remaining notes are on the crystal's structure and ground state.", "Learned potentials relaxed some other structures of this formula and put them higher, and DFT didn't calculate them, so one may still be lower.", "The magnetic order is undecided, since the lowest states are too close to rank with confidence."]}, "run_times": {"this_property": ["r²SCAN relaxation in a fixed cell, 6 runs (6 atoms, 576 k-points, spin-polarised): from 65 s (1 step) to 2.1 min (3 steps) on 16 vCPUs (AMD EPYC), summing to 9.2 min."]}}